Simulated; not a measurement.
{"material": "amorphous B₆₄Al₂₀Mg₁₆ oxide", "family": "silicate glasses and oxynitrides", "design": {"base": "B", "second": "Al", "second_percent": 20, "third": "Mg", "third_percent": 16, "fourth": null, "fourth_percent": 0, "nitrogen": 0}, "nominal_atomic_percent": {"Al": 8.26, "B": 26.45, "Mg": 6.61, "O": 58.68}, "method": "One cell of this glass, which learned potentials quenched from the melt and DFT then relaxed. One cell's values scatter about the glass's. Springs kept the hot anions from pairing. So fast a quench leaves more disorder than a real glass has, and the composition may really crystallise or unmix. VASP then calculated the cells in r²SCAN+rVV10 at one k-point, without spin. A cell counts as relaxed if no force is over 0.15 eV/Å. A learned potential proposes how the ions follow a strain or a field, and directions in which it slides are pinned. That can leave one cell's modulus a fifth too high. The moduli are Voigt's averages, an upper bound. Neighbours are counted within 1.32 times the cation's usual distance to its three nearest anions, and their means are over the cations. The mean bond length averages each kind of bond's median. The formation energy is from the elements' crystals and molecules, whose runs had their own cutoff and k-meshes, with no correction. The electrons' responses are plain r²SCAN's. The spectrum is of independent electrons on a finer mesh, with the empty bands raised by HSE06's shift. Tauc's line is fitted where α is 30,000 to 200,000 per cm, and no gap is given where it ends well below the cells' lowest transitions. The index is at 633 nm, from ε∞ in a finite field, with that spectrum's dispersion.", "check_against_measurements": {"summary": "Against measurements on dense films and bulk glasses of oxides and oxynitrides, this method's mean error, and its root-mean-square error in a change, were: density 1% low and 5% (45 cases); Young's modulus 18% low and 21% (29 cases); index 1% high and 3% (34 cases); dielectric constant κ 3% low and 37% (76 cases); Tauc gap 13% low and 23% (31 cases, and 1 with no value). Over amorphous materials of all sorts, they were 1% high and 2% for 50 bond lengths, and 1% high and 13% for 53 coordination numbers. No formation energy or thermal conductivity was compared.", "properties": {"density": {"bar": "met", "least_change_taken_as_resolved": "12%"}, "Young's modulus": {"bar": "missed, with an error in a change of 21% (23% among films), against a bar of 11% and 64% for predicting no change", "least_change_taken_as_resolved": "26%"}, "refractive index": {"bar": "missed, with an error in a change of 4.1% among films, against a bar of 3.5% and 19% for predicting no change", "least_change_taken_as_resolved": "7%"}, "dielectric constant κ": {"bar": "missed, with an error in a change of 37% (45% among films), against a bar of 15% and 90% for predicting no change", "least_change_taken_as_resolved": "57%"}, "Tauc gap": {"bar": "missed, with an error in a change of 23%, against a bar of 9% and 39% for predicting no change", "least_change_taken_as_resolved": "26%"}, "mean bond length": {"bar": "missed, with an error in a change of 2.7% among films, against a bar of 2% and 22% for predicting no change", "least_change_taken_as_resolved": "4%"}, "mean coordination number": {"bar": "missed, with an error in a change of 13% (15% among films), against a bar of 10% and 69% for predicting no change", "least_change_taken_as_resolved": "17%"}}}, "atoms_in_the_cell": {"Al": 9, "B": 27, "Mg": 6, "O": 60}, "density_g_per_cm3": 2.3, "youngs_modulus_gpa": 51.816, "mean_coordination": 3.571, "mean_bond_length_angstrom": 1.612, "formation_energy_ev_per_atom": -2.715, "static_dielectric_constant": 5.256, "refractive_index": 1.54, "tauc_gap_ev": 7.112, "bulk_modulus_gpa": 36.257, "shear_modulus_gpa": 20.532, "electronic_dielectric_constant": 2.341, "hse06_gap_between_levels_at_gamma_ev": 6.254, "failures": [], "structure_from_the_learned_potential": {"cubic_cell_side_angstrom": 10.598, "positions_angstrom": {"Al": [[8.42, 7.89, 2.482], [4.407, 3.283, 7.089], [5.926, 2.664, 4.26], [2.906, 0.606, 2.898], [0.728, 8.63, 3.198], [2.586, 4.293, 0.194], [6.723, 9.214, 8.784], [2.711, 1.033, 10.358], [7.098, 4.932, 2.772]], "B": [[8.616, 2.928, 9.696], [5.126, 5.368, 0.234], [9.166, 4.195, 1.114], [10.034, 1.338, 8.588], [6.382, 0.501, 0.266], [5.856, 6.946, 2.076], [5.062, 1.528, 9.016], [4.768, 5.788, 8.454], [2.124, 3.666, 5.903], [1.331, 6.635, 9.419], [0.62, 1.957, 3.788], [8.189, 4.521, 7.706], [5.036, 7.868, 6.8], [7.41, 3.977, 5.583], [8.046, 6.921, 7.847], [1.287, 8.02, 7.264], [10.592, 3.906, 6.986], [1.247, 2.691, 8.782], [1.869, 8.55, 5.091], [7.568, 0.148, 2.417], [5.675, 10.13, 6.899], [9.073, 0.567, 4.329], [10.268, 7.597, 0.45], [0.752, 3.606, 1.918], [1.346, 9.593, 1.029], [4.076, 4.735, 4.863], [4.632, 0.199, 4.569]], "Mg": [[9.279, 8.248, 5.585], [10.564, 10.554, 6.238], [5.126, 2.51, 1.356], [4.105, 7.728, 3.907], [7.54, 1.741, 7.237], [6.424, 6.288, 5.508]], "O": [[7.663, 9.437, 2.365], [0.619, 8.391, 1.259], [7.975, 7.124, 6.472], [5.16, 9.005, 7.642], [2.336, 8.271, 6.338], [2.74, 4.6, 5.089], [5.487, 2.155, 7.88], [8.297, 3.638, 0.198], [7.424, 4.834, 4.541], [1.925, 1.638, 3.903], [8.835, 10.155, 5.178], [10.525, 4.071, 0.909], [0.753, 3.721, 5.876], [4.259, 4.6, 8.18], [2.113, 7.746, 3.981], [5.169, 0.142, 5.831], [3.501, 1.268, 1.342], [9.373, 0.932, 7.518], [8.265, 5.705, 8.438], [8.046, 3.252, 8.498], [1.685, 10.198, 10.506], [8.282, 0.959, 3.267], [5.958, 5.752, 1.292], [5.043, 6.631, 7.375], [6.8, 10.52, 7.541], [6.49, 9.902, 10.32], [4.911, 1.317, 3.83], [5.884, 1.628, 10.173], [1.729, 7.128, 8.205], [4.87, 7.771, 2.137], [7.017, 4.518, 6.795], [0.954, 9.522, 4.816], [9.451, 1.826, 9.752], [5.279, 8.009, 5.508], [0.136, 2.849, 2.887], [5.13, 6.172, 9.727], [7.309, 2.591, 5.403], [0.13, 7.087, 9.906], [2.069, 3.837, 1.792], [9.052, 7.475, 0.927], [10.269, 1.28, 4.594], [0.844, 1.383, 8.516], [9.748, 7.935, 3.629], [4.705, 5.772, 4.34], [2.757, 2.832, 6.761], [3.755, 9.964, 3.977], [7.801, 7.957, 8.69], [6.087, 3.468, 2.743], [3.907, 0.869, 9.104], [6.713, 0.866, 1.543], [9.322, 4.279, 6.791], [8.684, 4.858, 2.148], [0.566, 3.754, 8.268], [2.144, 2.775, 9.843], [1.608, 10.05, 2.306], [7.003, 6.851, 2.942], [4.877, 3.643, 5.374], [0.069, 8.584, 7.073], [2.11, 5.76, 10.073], [4.384, 4.225, 0.382]]}}, "structure_relaxed_by_dft": {"cubic_cell_side_angstrom": 10.581, "positions_angstrom": {"Al": [[8.407, 7.885, 2.48], [4.401, 3.269, 7.062], [5.933, 2.664, 4.251], [2.913, 0.614, 2.893], [0.73, 8.619, 3.187], [2.594, 4.282, 0.197], [6.679, 9.177, 8.795], [2.716, 1.032, 10.335], [7.084, 4.938, 2.765]], "B": [[8.58, 2.896, 9.694], [5.129, 5.359, 0.224], [9.144, 4.184, 1.112], [10.007, 1.313, 8.589], [6.355, 0.496, 0.273], [5.848, 6.954, 2.063], [5.061, 1.533, 8.987], [4.741, 5.764, 8.426], [2.122, 3.648, 5.87], [1.351, 6.629, 9.406], [0.62, 1.956, 3.797], [8.169, 4.504, 7.705], [5.009, 7.845, 6.788], [7.413, 3.978, 5.584], [8.045, 6.908, 7.854], [1.324, 8.013, 7.252], [10.572, 3.898, 6.961], [1.245, 2.698, 8.767], [1.888, 8.556, 5.075], [7.545, 0.161, 2.428], [5.643, 10.101, 6.908], [9.043, 0.581, 4.352], [10.245, 7.588, 0.441], [0.749, 3.598, 1.915], [1.343, 9.591, 1.021], [4.076, 4.739, 4.837], [4.621, 0.197, 4.578]], "Mg": [[9.271, 8.243, 5.581], [10.558, 10.542, 6.237], [5.133, 2.51, 1.351], [4.111, 7.728, 3.897], [7.527, 1.709, 7.219], [6.428, 6.29, 5.497]], "O": [[7.666, 9.435, 2.36], [0.605, 8.394, 1.251], [7.979, 7.107, 6.473], [5.123, 8.973, 7.65], [2.375, 8.28, 6.321], [2.739, 4.599, 5.067], [5.493, 2.153, 7.847], [8.261, 3.613, 0.212], [7.412, 4.828, 4.533], [1.928, 1.634, 3.907], [8.811, 10.145, 5.198], [10.503, 4.048, 0.896], [0.749, 3.711, 5.846], [4.23, 4.571, 8.165], [2.124, 7.746, 3.962], [5.141, 0.14, 5.846], [3.505, 1.269, 1.334], [9.349, 0.903, 7.516], [8.262, 5.686, 8.444], [8.031, 3.223, 8.485], [1.67, 10.2, 10.478], [8.239, 0.978, 3.295], [5.957, 5.754, 1.283], [5.007, 6.596, 7.334], [6.768, 10.489, 7.561], [6.444, 9.872, 10.323], [4.908, 1.317, 3.838], [5.881, 1.627, 10.148], [1.771, 7.122, 8.194], [4.857, 7.774, 2.118], [7.001, 4.522, 6.793], [0.954, 9.514, 4.807], [9.412, 1.789, 9.756], [5.29, 8.007, 5.499], [0.127, 2.841, 2.888], [5.124, 6.163, 9.696], [7.303, 2.584, 5.407], [0.144, 7.081, 9.883], [2.067, 3.84, 1.798], [9.028, 7.463, 0.922], [10.25, 1.283, 4.609], [0.835, 1.392, 8.502], [9.735, 7.931, 3.625], [4.705, 5.78, 4.312], [2.756, 2.806, 6.722], [3.753, 9.94, 3.97], [7.788, 7.948, 8.691], [6.086, 3.471, 2.734], [3.906, 0.87, 9.076], [6.683, 0.873, 1.554], [9.295, 4.256, 6.774], [8.675, 4.864, 2.145], [0.571, 3.758, 8.24], [2.15, 2.773, 9.827], [1.615, 10.043, 2.301], [6.991, 6.856, 2.94], [4.88, 3.647, 5.354], [0.101, 8.566, 7.054], [2.12, 5.754, 10.075], [4.391, 4.212, 0.382]]}}, "run_times": ["melt and quench on the learned potential PET-MAD-S 1.6 (with VASP's single points, to correct its pressure), 6 runs (97 to 102 atoms): 4,592 to 4,850 s each on 4 vCPUs (AMD EPYC).", "r²SCAN+rVV10 relaxation in VASP, 6 runs (97 to 102 atoms): 261 to 465 s each on 16 vCPUs (AMD EPYC).", "r²SCAN response to a field in VASP, 4 runs (97 to 102 atoms): 916 to 1,209 s each on 16 vCPUs (AMD EPYC).", "r²SCAN+rVV10 force constants in VASP, 4 runs (97 to 102 atoms): 454 to 2,286 s each on 16 vCPUs (AMD EPYC, Intel Xeon).", "r²SCAN+rVV10 elastic constants in VASP, 5 runs (97 to 102 atoms): 684 to 1,488 s each on 16 vCPUs (AMD EPYC, Intel Xeon).", "HSE06 levels in VASP, 4 runs (97 to 102 atoms): 78 to 155 s each on 16 vCPUs (AMD EPYC, Intel Xeon).", "r²SCAN optical spectrum in VASP, 4 runs (97 to 102 atoms): 231 to 374 s each on 16 vCPUs (AMD EPYC).", "r²SCAN response to a field in VASP (again, by damped steps, as the Born charges had missed their sum rule) (97 atoms): 844 s on 16 vCPUs (Intel Xeon).", "r²SCAN+rVV10 elastic constants in VASP, with no result: 898 s on 16 vCPUs (Intel Xeon)."]}